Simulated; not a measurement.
{"formula": "Ag2CO3", "space_group": "C2/c", "property": "spin–orbit splittings at the band edges", "method": {"name": "r²SCAN with spin–orbit coupling", "program": "dft", "known_error": "In our tests on 11 semiconductors with no atom heavier than tellurium, r²SCAN's split-off energies were typically 5% under the measured ones (in Carrier and Wei, arXiv:cond-mat/0403409), while its gaps are usually too narrow, and its spin splittings have had only one test against measurement (Sakano et al., arXiv:1205.3005)."}, "notes": ["The bands, and so the gap, were made self-consistent with spin–orbit coupling, with no atom moved.", "The crystal has an inversion, which with time reversal keeps every level twofold, so no band's spins are split.", "Coordinates of k are in the reciprocal axes of the conventional cell.", "The remaining notes are on the crystal's structure and ground state.", "r²SCAN+rVV10 puts Cu's and Ag's filled d levels too high, so such a compound's gap is typically 0.8 to 1.5 eV too narrow, and can close."], "caution": "The crystal's structure or ground state is in some doubt; see the notes after the results.", "values": {"r²SCAN_gap_without_the_coupling_eV": 0.94, "r²SCAN_gap_with_the_coupling_eV": 0.94, "valence_top_at": "zone-boundary point k = (0.5, 0.5, −0.5)", "conduction_bottom_at": "Γ", "valence_spin_splitting_meV": 0, "valence_spin_splitting_coefficient_α_eV_Å": 0, "conduction_spin_splitting_meV": 0, "conduction_spin_splitting_coefficient_α_eV_Å": 0}, "measured": ["Measured on Ag2CO3 (monoclinic, P21/m): band gap 2.5 eV.", "Measured on Ag2CO3 (P21/m): optical gap 2.36 eV (from a Tauc plot for an indirect gap, at an unstated temperature, by diffuse reflectance, on a powder)."], "structure": {"cell": {"a": 8.411, "b": 5.643, "c": 6.33, "beta": 100.13}, "sites": [["Ag", "8f", 0.1642, 0.0366, 0.4438], ["C", "4e", 0, 0.5168, 0.25], ["O", "4e", 0, 0.2879, 0.25], ["O", "8f", 0.1277, 0.3697, 0.8346]], "relaxed_in": "r²SCAN+rVV10", "starting_structure": "a calculated one from the Alexandria database"}, "ground_state": {"method": "r²SCAN+rVV10", "program": "dft", "energy_above_hull_meV_per_atom": 27, "magnetic_order": "none"}, "notes_on_the_results": {"notes": ["Without the coupling, neither edge is a threefold level that lies clear of the other bands, so no split-off energy is given.", "The remaining notes are on the crystal's structure and ground state.", "The crystal's strongest bonds, judged by their lengths, formed layers before its relaxation, and now form a three-dimensional network.", "The crystal lies 27 meV per atom above another structure of this formula, a measured one (COD 1007035) in space group P2_1/m."]}, "run_times": {"this_property": ["r²SCAN single point, 2 runs (12 atoms): 7 s (64 k-points) and 18 s (288 k-points) on 4 vCPUs (AMD EPYC).", "r²SCAN single point with band energies (12 atoms, 144 k-points, bands at 268 k-points): 11 s on 16 vCPUs (AMD EPYC).", "r²SCAN single point with band energies, 2 runs (12 atoms, 144 k-points): 11 s (bands at 15 k-points) and 16 s (bands at 58 k-points) on 4 vCPUs (AMD EPYC).", "r²SCAN+SOC single point with band energies (12 atoms, 128 k-points, with a search for the band edges over many further k-points): 11 s on 16 vCPUs (AMD EPYC).", "Together these used 9.3 vCPU-minutes."]}}